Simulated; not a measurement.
{"formula": "Al4C2SeS", "space_group": "I-4", "property": "point defect", "of": {"defect": "S vacancy"}, "method": {"name": "HSE06 supercell at one k-point, with the atoms held where r²SCAN left them after a search in PBEsol, and corrected for its size", "program": "VASP 6.6.1, with our DFT code for the band gap and the permittivities, and pydefect 0.10.1 for the correction", "known_error": "Seven anion vacancies' levels were 0.5 eV from measured ones on average."}, "notes": ["Charges from +2 to 0 were calculated, in a supercell of 64 atoms whose images lie 10.2 Å apart. There, at one mean-value k-point, away from Γ, VASP relaxed seven defect structures with PBEsol, and then, with r²SCAN, the best at each charge that the defect held. A relaxation stops, often at its first step in the second functional, once it is predicted to gain under 4 meV more in the first or 8 meV in the second, and that gain is counted. One that runs out of steps may have up to 50 meV left. The size correction (after Kumagai and Oba) uses a static permittivity of 9.1 to 10.9 by axis.", "The remaining notes are on the crystal's structure and ground state.", "The gap in r²SCAN is typically 20 to 30% too narrow, by our tests."], "caution": "Some of these results are doubtful; see the notes after them.", "values": {"host_band_gap_eV": 2.29, "stable_charges": [2, 1, 0], "further_charges_may_be_stable": true, "transition_levels": [{"charges": "+2/+1", "above_valence_band_eV": 1.48, "below_conduction_band_eV": 0.81}, {"charges": "+1/0", "above_valence_band_eV": 1.63, "below_conduction_band_eV": 0.65}]}, "structure": {"cell": {"a": 5.099, "c": 9.741}, "sites": [["Al", "8g", 0.1685, 0.2448, 0.1273], ["C", "2a", 0, 0, 0], ["C", "2c", 0, 0.5, 0.25], ["Se", "2b", 0, 0, 0.5], ["S", "2d", 0, 0.5, 0.75]], "relaxed_in": "r²SCAN", "starting_structure": "a calculated one from the Open Quantum Materials Database"}, "ground_state": {"method": "r²SCAN", "program": "our DFT code", "energy_above_hull_meV_per_atom": 8, "magnetic_order": "none"}, "notes_on_the_results": {"notes": ["VASP then ran HSE06 on three of the defect's structures and on the perfect cell, with the atoms held. Those are the states that were stable in r²SCAN or might become so, and the hybrid hasn't tested any other charge. The valence-band top is the perfect cell's highest level, moved by r²SCAN's step from its k-point to the true top, and the gap of 2.3 eV is HSE06's by our DFT code.", "As the Fermi level rises through the gap, the defect's charge goes from +2 to +1, then 0. (+2/+1) lies 1.48 eV above the valence-band top and 0.81 eV below the conduction-band bottom. (+1/0) lies 1.63 eV above the valence-band top and 0.65 eV below the conduction-band bottom. No negative state was found to be stable in the gap.", "Counting from the valence-band top, the study from r²SCAN's energies, in the same gap, has (+2/+1) at 1.47 eV; (+1/0) at 1.70 eV.", "At a charge of +2, its 4 nearest Al (at first 2.42 Å away) move about 0.35 Å outwards. At a charge of +1, with one unpaired electron and 41% of the atoms' spin on four Al, its 4 nearest Al (at first 2.42 Å away) move about 0.15 Å outwards. At a charge of 0, its 4 nearest Al (at first 2.42 Å away) move about 0.05 Å inwards.", "No run was made at a negative charge, since the search stops where PBEsol shows no level of the defect's own for more electrons, so such a state isn't ruled out.", "The charge +1 is stable by only 0.07 eV, which is within this method's error, so it may not be stable at all."]}, "run_times": {"this_property": ["Our DFT code, r²SCAN single point (8 atoms, 75 k-points): 5 s on 4 vCPUs (AMD EPYC).", "Our DFT code, HSE06 single point with band energies (8 atoms, 75 k-points, bands at 2 k-points): 40 s on 16 vCPUs (AMD EPYC).", "Our DFT code, r²SCAN single point with band energies (8 atoms, 128 k-points, bands at 4 k-points): 7 s on 4 vCPUs (AMD EPYC).", "Our DFT code, r²SCAN DFPT Γ-point phonons, permittivity and Born charges with their ground state (8 atoms, 128 k-points, further k-points of its own for the field's response): 23 s on 16 vCPUs (AMD EPYC).", "pydefect, finite-size charge corrections, 8 runs: 2 to 3 s each on 4 vCPUs, summing to 20 s.", "Its runs, timed or not, include those on the perfect crystal, and the semilocal search for the defect's structures."]}}